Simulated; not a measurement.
{"formula": "Hg3CdS4", "space_group": "Pmn2_1", "property": "point defect", "of": {"defect": "S on Hg's site", "site": ["Hg", "4b", 0.2497, 0.3333, 0.4999]}, "method": {"name": "HSE06 supercell at one k-point, with the atoms held where r²SCAN+rVV10 left them after a search in PBEsol, and corrected for its size", "program": "VASP 6.6.1, with our DFT code for the band gap and the permittivities, and pydefect 0.10.1 for the correction"}, "notes": ["Charges from +4 to 0 were calculated, in a supercell of 48 atoms whose images lie 9.9 Å apart. There, at one mean-value k-point, away from Γ, VASP relaxed 19 defect structures with PBEsol, and then, with r²SCAN+rVV10, the best at each charge that the defect held. A relaxation stops, often at its first step in the second functional, once it is predicted to gain under 4 meV more in the first or 8 meV in the second, and that gain is counted. One that runs out of steps may have up to 50 meV left. The size correction (after Kumagai and Oba) uses a static permittivity of 15.6 to 16.8 by axis, from our DFT code's perturbation theory with r²SCAN. That functional gives this crystal a direct gap of only 0.31 eV, so the permittivity is a rough one, from a coarse k-mesh that avoids the points of high symmetry. Of two sites it is on the one that is lowest at a charge of +4, by 0.08 eV in PBEsol. Its other charges were started only there, and on another site its levels may differ.", "Only the nearest neighbours are listed, so longer bonds may be left out."], "caution": "Some of these results are doubtful; see the notes after them.", "structure": {"cell": {"a": 8.323, "b": 7.209, "c": 6.791}, "sites": [["Hg", "2a", 0, 0.1672, 0], ["Hg", "4b", 0.2497, 0.3333, 0.4999], ["Cd", "2a", 0, 0.8327, 0.4997], ["S", "2a", 0, 0.1641, 0.6231], ["S", "2a", 0, 0.8332, 0.1262], ["S", "4b", 0.2486, 0.6673, 0.6229]], "relaxed_in": "r²SCAN+rVV10", "starting_structure": "a calculated one from the Alexandria database"}, "values": {"host_band_gap_eV": 0.89, "stable_charges": [2, 1, 0], "further_charges_may_be_stable": true, "transition_levels": [{"charges": "+2/+1", "above_valence_band_eV": 0.25, "below_conduction_band_eV": 0.64}, {"charges": "+1/0", "above_valence_band_eV": 0.6, "below_conduction_band_eV": 0.29}]}, "ground_state": {"method": "r²SCAN+rVV10", "program": "our DFT code", "energy_above_hull_meV_per_atom": 36, "magnetic_order": "none"}, "notes_on_the_results": {"notes": ["VASP then ran HSE06 on four of the defect's structures and on the perfect cell, with the atoms held. Those are the states that were stable in r²SCAN or might become so, and the hybrid hasn't tested any other charge. The valence-band top is the perfect cell's highest level, moved by r²SCAN's step from its k-point to the true top, and the gap of 0.9 eV is HSE06's by our DFT code. These values leave out spin–orbit coupling, which narrows the ground state's gap by 0.04 eV.", "As the Fermi level rises through the gap, the defect's charge goes from +2 to +1, then 0. (+2/+1) lies 0.25 eV above the valence-band top and 0.64 eV below the conduction-band bottom. (+1/0) lies 0.60 eV above the valence-band top and 0.29 eV below the conduction-band bottom. No negative state was found to be stable in the gap.", "Counting from the valence-band top, the study from r²SCAN+rVV10's energies, in the same gap, has (+2/+1) at 0.30 eV; (+1/0) at 0.56 eV.", "At a charge of +2, it has 2 S at 1.99 to 2.04 Å, where Hg had 4 S at 2.55 Å (of which 2 S are now 2.76 to 2.79 Å away), and lies 0.4 Å off the site. At a charge of +1, with one unpaired electron and 45% of the atoms' spin on one S, it has 2 S at 2.00 to 2.06 Å, where Hg had 4 S at 2.55 Å (of which 2 S are now 2.88 to 2.91 Å away), and lies 0.6 Å off the site. At a charge of 0, it has 2 S at 2.06 to 2.09 Å, where Hg had 4 S at 2.55 Å (of which 2 S are now 2.89 to 3.20 Å away), and lies 1.0 Å off the site, and 2 S atoms have moved 0.6 to 0.7 Å off their sites.", "No run was made at a negative charge, since the search stops where PBEsol shows no level of the defect's own for more electrons, so such a state isn't ruled out. That near the valence-band top, and at so high a charge, (+2/+1) may not lie in the gap at all, given the error of the correction for the cell's size.", "Another form of this crystal is 1 meV per atom lower, so this one may be unstable to a distortion that this supercell can't hold.", "The remaining notes are on the crystal's structure and ground state.", "In r²SCAN+rVV10, a gap as narrow as this crystal's is often half the real one, or less."], "on_the_method": {"known_error": "This sort of defect wasn't checked systematically, but donors' levels deeper than 0.1 eV were 0.3 eV from measured ones on average, and anion vacancies' 0.5 eV."}}, "run_times": {"this_property": ["Our DFT code, r²SCAN single point, 2 runs (16 atoms): 17 s (24 k-points) and 50 s (96 k-points) on 4 vCPUs (AMD EPYC).", "Our DFT code, r²SCAN single point with band energies (16 atoms, 72 k-points, bands at 93 k-points): 28 s on 16 vCPUs (AMD EPYC).", "Our DFT code, r²SCAN single point with band energies (16 atoms, 72 k-points, bands at 4 k-points): 35 s on 4 vCPUs (AMD EPYC).", "Our DFT code, HSE06 single point (16 atoms, 54 k-points): 2.0 min on 32 vCPUs (AMD EPYC).", "Our DFT code, r²SCAN single point with band energies (16 atoms, 54 k-points, bands at 4 k-points): 30 s on 4 vCPUs (AMD EPYC).", "Our DFT code, r²SCAN DFPT permittivity and Born charges with their ground state (16 atoms, 24 k-points): 4.3 min on 16 vCPUs (AMD EPYC).", "Our DFT code, r²SCAN DFPT Γ-point phonons with their ground state (16 atoms, 24 k-points): 37 min on 16 vCPUs (AMD EPYC).", "pydefect, finite-size charge corrections, 26 runs: 2 to 4 s each on 4 vCPUs, summing to 58 s.", "Its runs, timed or not, include those on the perfect crystal, and the semilocal search for the defect's structures."]}}